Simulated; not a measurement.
{"formula": "ScZrNi2Sn2", "space_group": "R3m", "property": "Mössbauer parameters", "of": {"nucleus": "119Sn"}, "method": {"name": "r²SCAN", "program": "dft", "known_error": "In our tests its isomer shifts missed 27 measured ones by 0.12 mm/s on average, and its splittings were typically a quarter off, and too large for tin(II)."}, "notes": ["The parameters are for atoms at rest. Velocities are for the γ ray of 23.87 keV. The splitting has the sign of eQVzz, for the excited level's tabulated quadrupole moment Q of −132 mb (Stone, IAEA, INDC(NDS)-0833, 2021). A site's number counts its element's sites in the structure's order.", "The isomer shift is against CaSnO₃ or SnO₂, from the density at the nucleus by a straight line that is fitted to the measured shifts of 27 sites. How well it ranks similar crystals hasn't been tested.", "Spin–orbit coupling is left out, which can move the gradients at and beside Sn. In our tests it moved some heavy elements' by next to nothing, and Bi's in Bi₂Se₃ by over half."], "structure": {"cell": {"a": 4.327, "c": 21.285}, "sites": [["Sc", "3a", 0, 0, 0], ["Zr", "3a", 0, 0, 0.4975], ["Ni", "3a", 0, 0, 0.125], ["Ni", "3a", 0, 0, 0.6221], ["Sn", "3a", 0, 0, 0.2492], ["Sn", "3a", 0, 0, 0.7481]], "relaxed_in": "r²SCAN", "starting_structure": "a calculated one from the Materials Project"}, "values": {"sites": {"Sn1": {"isomer_shift_mm_per_s": 1.59, "quadrupole_splitting_mm_per_s": 0.07, "Vzz_1e21_V_per_m2": -0.8, "asymmetry": 0, "Vzz_axis": "along c (towards a neighbouring Ni)"}, "Sn2": {"isomer_shift_mm_per_s": 1.56, "quadrupole_splitting_mm_per_s": 0.01, "Vzz_1e21_V_per_m2": -0.146, "asymmetry": 0, "Vzz_axis": "along c (towards a neighbouring Ni)"}}, "mean_isomer_shift_mm_per_s": 1.58}, "ground_state": {"method": "r²SCAN", "program": "dft", "energy_above_hull_meV_per_atom": 9, "magnetic_order": "none"}, "notes_on_the_results": {"notes": ["By Löwdin's projections, Sn1's valence shell holds 1.42 s and 3.28 p electrons, of which the p orbital along the axis of Vzz holds 1.10 electrons, and the two across it 1.09 each on average; Sn2's valence shell holds 1.41 s and 3.35 p electrons, of which the p orbital along the axis of Vzz holds 1.12 electrons, and the two across it 1.11 each on average. These counts move charge from anions to cations, so they compare only between sites with like neighbours, and to about 0.03 electron. In our tests an imbalance of under 0.2 electron followed the gradient poorly. In a few test crystals an s electron was worth about +3.6 mm/s of shift, and a p electron −0.4."]}, "run_times": {"this_property": ["r²SCAN single point with electric field gradients (6 atoms, 4,000 k-points): 22 s on 16 vCPUs (AMD EPYC).", "r²SCAN single point with electric field gradients (6 atoms, 1,728 k-points): 38 s on 4 vCPUs (AMD EPYC).", "r²SCAN single point (6 atoms, 864 k-points): 35 s on 4 vCPUs (AMD EPYC).", "Together these used 11 vCPU-minutes."]}}